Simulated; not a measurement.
{"formula": "LaMn3Ga4O12", "space_group": "Im-3", "property": "altermagnetism and spin splitting", "method": {"name": "r²SCAN+U (U = 1.7 eV on Mn)", "program": "dft", "known_error": "Its classing of a given order agreed with a second analysis for all 137 antiferromagnets in our tests, so it is as sure as the calculated order and structure."}, "notes": ["In the calculated order, spins are opposed in all of the Mn–Mn pairs at 3.71 Å and in none at 5.24 Å. The real crystal's pattern can be another.", "The remaining notes are on the crystal's structure and ground state.", "In our tests on oxides, the gap in r²SCAN with a U missed measured ones by 0.5 eV on average, and was about as often too wide as too narrow.", "r²SCAN+U can choose the wrong magnetic order, or give one to a crystal that really has none."], "values": {"is_altermagnet": false, "largest_spin_moment_within_a_sphere_μB": 3.37}, "structure": {"cell": {"a": 7.416}, "sites": [["La", "2a", 0, 0, 0], ["Mn", "6b", 0, 0.5, 0.5], ["Ga", "8c", 0.25, 0.25, 0.25], ["O", "24g", 0, 0.1767, 0.3096]], "relaxed_in": "r²SCAN+U (U = 1.7 eV on Mn)", "starting_structure": "a calculated one from the Alexandria database"}, "ground_state": {"method": "r²SCAN+U", "program": "dft", "energy_above_hull_meV_per_atom": 16, "magnetic_order": "antiferromagnetic"}, "notes_on_the_results": {"notes": ["It isn't an altermagnet, since a translation takes one spin's atoms to the other's, which makes the two spins' bands the same at every k-point. None of the orders that were searched is one."]}}